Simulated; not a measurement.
{"formula": "LaCrC", "space_group": "P4/nmm", "property": "magnetic moments under pressure", "method": {"name": "r²SCAN+rVV10, from cells of slightly less and more volume with the shape and atoms relaxed, at 0 K", "program": "dft", "known_error": "In our tests of r²SCAN on three strongly magnetic metals, the net moment's fall with pressure was within 12% of the measured one in two of them, but three times too small in YFe₂, and in 29 crystals whose d ln m/d ln V was 1 or more, another meta-GGA found no magnetic order in half, and typically differed by a factor of two in the rest."}, "notes": ["Its molecules, chains or layers are only weakly bound to one another, so the modulus, and any slope per GPa, is rough.", "The remaining notes are on the crystal's structure and ground state.", "r²SCAN puts the magnetic metals Cr, Fe and Co too low in energy beside many of their compounds, so one that has been made can seem unstable, most of all where that element is among its competing phases.", "r²SCAN+rVV10 can give a metal moments that are too large, or that the real one lacks, and can choose the wrong order."], "caution": "Some of these results are doubtful; see the notes after them.", "values": {"log_moment_slope_with_log_volume": 2.12, "hydrostatic_bulk_modulus_GPa": 72.2}, "structure": {"origin_choice": 2, "cell": {"a": 3.391, "c": 9.175}, "sites": [["La", "2c", 0.25, 0.25, 0.29], ["Cr", "2a", 0.75, 0.25, 0], ["C", "2c", 0.25, 0.25, 0.8637]], "relaxed_in": "r²SCAN+rVV10", "starting_structure": "a calculated one from the Alexandria database"}, "ground_state": {"method": "r²SCAN+rVV10", "program": "dft", "energy_above_hull_meV_per_atom": 58, "magnetic_order": "antiferromagnetic"}, "notes_on_the_results": {"notes": ["With 2% less and more volume (steps of 0.02 in ln V), and the shape and atoms relaxed, in the same magnetic order, the pressure changes by +1.54 and −1.35 GPa, which is a bulk modulus of 72.2 GPa. Each 1% of volume changes a by 0.25% and c by 0.51%.", "The integral of the spin density's size, which is 0.57 μB per atom, changes by −4.26% when squeezed and by +4.21% when stretched, so d ln m/d ln V is 2.12.", "In this method a strain lowers the structure's energy, so it is mechanically unstable, and these results are for it with its symmetry kept."]}, "run_times": {"this_property": ["r²SCAN+rVV10 relaxation in a fixed cell, 5 runs (12 atoms, 484 k-points, spin-polarised): from 21 s (2 steps) to 28 s (3 steps) on 16 vCPUs (AMD EPYC), summing to 2.0 min."]}}